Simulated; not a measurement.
{"formula": "MgCdTeSe", "space_group": "R3m", "property": "surface energy and band edges", "of": {"face": "(1 0 -1 4)", "terminations": ["Cd, with Te at 1.44 Å beneath it as cut", "Mg, with Se at 1.42 Å beneath it as cut"]}, "method": {"name": "r²SCAN+rVV10 on a slab, with HSE06 for the band edges that are marked so", "program": "dft", "known_error": "In our tests on ten faces, ionisation energies were on average 0.4 eV off in HSE06 and 0.8 in r²SCAN, and up to 1.1 and 1.7 too low (MgO), and seven faces' affinities 0.3 and 0.4 eV off on average, and up to 0.9 and 1.2; the surface energy is untested."}, "notes": ["The cut breaks 5.1 Cd–Te (2.78 Å), 2.6 Mg–Se (2.63 Å) and 2.6 Mg–Te (2.80 Å) bonds per nm², for the two new faces together.", "The slab's two sides differ, so its energy and stress are their means, and any pair of numbers is in the order of the terminations.", "The slab is bare and stoichiometric. A learned potential (PET-OMat) chose its cut and starting positions, from which r²SCAN+rVV10 relaxed it, with its middle held. A reconstruction may have been missed.", "The remaining notes are on the crystal's structure and ground state.", "The gap in r²SCAN+rVV10 is typically 20 to 30% too narrow, by our tests.", "With spin–orbit coupling a gap in r²SCAN+rVV10 is usually too narrow, so it needn't be nearer the real one than the gap without."], "caution": "Some of these results are doubtful; see the notes after them.", "structure": {"cell": {"a": 4.409, "c": 21.656}, "sites": [["Mg", "3a", 0, 0, 0], ["Cd", "3a", 0, 0, 0.4864], ["Te", "3a", 0, 0, 0.8709], ["Se", "3a", 0, 0, 0.364]], "relaxed_in": "r²SCAN+rVV10", "starting_structure": "a calculated one from the Alexandria database", "slab": {"atoms": 28, "thickness_A": 21.8, "surface_cell": {"a": 4.41, "b": 8.83, "gamma": 90.0}}}, "values": {"mean_surface_energy_J_per_m2": 0.58, "ionisation_energy_eV": [5.07, 5.27], "electron_affinity_eV": [3.57, 3.77], "ionisation_energy_hse06_eV": [5.26, 5.5], "electron_affinity_hse06_eV": [3.44, 3.67], "mean_tensile_surface_stress_averaged_over_directions_N_per_m": 0.6, "outer_atoms_move_out_from_slab_middle_A": [{"Cd": -1.28}, {"Mg": -1.34}]}, "ground_state": {"method": "r²SCAN+rVV10", "program": "dft", "energy_above_hull_meV_per_atom": 72, "magnetic_order": "none"}, "notes_on_the_results": {"notes": ["Relaxing moves Mg atoms by up to 2.5 Å, so the values are of a face that has rearranged, and may no longer end as it was cut.", "The surface energy isn't converged with thickness: a thinner slab gives 0.64 J/m².", "The values leave out spin–orbit coupling, which takes the crystal's gap from 1.50 to 1.24 eV, and can move both band edges."]}, "run_times": {"this_property": ["The learned potential PET-OMat, first guess at the structure, which DFT may not use (4 atoms): 12 s on 4 vCPUs (AMD EPYC).", "The learned potential PET-OMat, screening and relaxations of candidate slabs, 5 runs (at most 128 atoms): from 51 s (1 face) to 2.8 min (12 faces) on 16 vCPUs, summing to 6.8 min.", "r²SCAN+rVV10 relaxation in a fixed cell (28 atoms, 9 k-points, cell with vacuum, 4 steps): 81 s on 4 vCPUs (Intel Xeon 6975P-C).", "r²SCAN+rVV10 single point, 3 runs: from 7 s (4 atoms, 110 k-points) to 49 s (28 atoms, 9 k-points, cell with vacuum) on 4 vCPUs, summing to 73 s.", "r²SCAN+rVV10 relaxation in a fixed cell, 3 runs (cell with vacuum): from 24 s (20 atoms, 8 k-points, 5 steps) to 44 s (28 atoms, 8 k-points, 6 steps) on 16 vCPUs (AMD EPYC), summing to 1.9 min.", "r²SCAN+rVV10 single point, 13 runs (cell with vacuum): from 15 s (20 atoms, 15 k-points) to 3.1 min (40 atoms, 64 k-points) on 16 vCPUs (AMD EPYC), summing to 14 min.", "r²SCAN+rVV10 single point, 7 runs: from 11 s (4 atoms, 120 k-points) to 2.1 min (4 atoms, 1,984 k-points) on 4 vCPUs (AMD EPYC), summing to 5.9 min.", "r²SCAN+rVV10 single point with band energies, 2 runs (cell with vacuum): 59 s (28 atoms, 15 k-points, bands at 26 k-points) and 76 s (40 atoms, 9 k-points, bands at 20 k-points) on 16 vCPUs (AMD EPYC).", "r²SCAN+rVV10 single point with band energies, 2 runs (4 atoms, bands at 1 k-point): 7 s (64 k-points) and 8 s (108 k-points) on 4 vCPUs (AMD EPYC).", "HSE06 single point, 3 runs: from 9 s (4 atoms, 108 k-points) to 53 s (28 atoms, 4 k-points, cell with vacuum) on 16 vCPUs (AMD EPYC), summing to 1.9 min.", "Together these used 7.8 vCPU-hours.", "These runs were for 7 cuts of its faces together."]}}